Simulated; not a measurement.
{"formula": "La2Ir4Ga3Ge", "space_group": "P-4m2", "property": "optical response and colour of a metal", "method": {"name": "r²SCAN", "program": "dft", "known_error": "In our tests on 21 metals, its reflectance near 633 nm missed the measured one by 4 percentage points in the median, but by 19 to 28 in copper, TiN and AuAl₂, and in an earlier test by 38 in VN."}, "notes": ["The spectrum is that of independent particles, without local fields or spin–orbit coupling. The free electrons' damping isn't calculated, but taken as 0.1 eV. The transitions between bands are smeared by 0.1 eV, and their lifetimes, which would smooth peaks and dips, are left out.", "A reflectance is a flat surface's at normal incidence, and the colour is that of its mirror reflection in daylight. They and ε are means over polarisations. The film is free-standing and has that mean ε, and the sunlight is AM1.5G. The sphere is far smaller than the wavelength, and a value for a range is a mean over photon energy.", "r²SCAN misplaces the f levels of La, so the transitions from or to them are unreliable.", "The lowest plasmon is taken as the first energy at which ε₁ rises through zero with an ε₂ under 2, or under 5 if that zero is sharp. The strongest peak of energy loss can lie far higher. Over 8 eV ε₁ often grazes zero, so the plasmon can be many eV wide, and another zero could have counted. Its energy hasn't been tested against measurement."], "values": {"unscreened_plasma_energy_of_free_electrons_eV": 3.67, "least_unscreened_plasma_energy_over_polarisations_eV": 2.57, "polarisation_of_plasmon_and_onset": "across c", "lowest_plasmon_eV": 13.67, "interband_onset_eV": null, "reflectance_percent": {"450 nm": 51, "550 nm": 51, "633 nm": 56, "650 nm": 57}, "permittivity_at_633_nm": {"ε1": -1.9, "ε2": 21}, "interband_ε2": {"0.5 eV": 37, "0.75 eV": 36, "1 eV": 32, "1.25 eV": 28, "1.5 eV": 28, "2 eV": 20, "3 eV": 14, "5 eV": 8.0}, "plasmonic_quality_−ε1/ε2_at_633_nm": 0.09, "colour_CIELAB": {"L*": 78, "a*": 2, "b*": 1, "C*": 3}, "sunlight_absorbed_by_an_opaque_piece_percent": 43, "daylight_through_a_10_nm_film_percent": 24, "width_of_hyperbolic_range_eV": 0.0, "absorption_of_a_small_sphere_in_water_um2_per_um3": {"400 to 700 nm": 15, "700 to 1350 nm": 4.8}, "mean_interband_ε2_from_800_to_2500_nm": 31}, "structure": {"cell": {"a": 4.348, "c": 10.003}, "sites": [["La", "2g", 0, 0.5, 0.2414], ["Ir", "1a", 0, 0, 0], ["Ir", "1b", 0.5, 0.5, 0], ["Ir", "2g", 0, 0.5, 0.6249], ["Ga", "1c", 0.5, 0.5, 0.5], ["Ga", "2g", 0, 0.5, 0.8751], ["Ge", "1d", 0, 0, 0.5]], "relaxed_in": "r²SCAN", "starting_structure": "a calculated one from the Alexandria database"}, "ground_state": {"method": "r²SCAN", "program": "dft", "energy_above_hull_meV_per_atom": 27, "magnetic_order": "none"}, "notes_on_the_results": {"notes": ["The free electrons' plasma energy is 3.67 eV (4.1 across c and 2.6 along c). The plasmon is given for light polarised across c, where the crystal conducts best. That polarisation's ε₁ first rises through zero at 0.97 eV, but with an ε₂ of 22 that is too damped to count as a plasmon. The lowest zero that is sharp, or has little loss, is the plasmon at 13.67 eV.", "For light polarised across c, the ε₂ of the transitions between bands is already over 1 at 0.3 eV, the lowest energy that is looked at, so no onset is given. A clear window, in which it stays under 1 just above the plasmon, is looked for only where the plasmon lies under 5 eV.", "At 633 nm, by axis, ε is −3.0 + 22i across c and 0.29 + 19i along c. Depending on the polarisation, it reflects 58% across c and 52% along c, a contrast of 6 points.", "The absorption of a small sphere of it in water has no strong, clear peak between 0.5 and 5 eV, but rises to 60 μm² per μm³ by 5 eV. The sphere's plasmon needs ε₁ near −3.5 and a small ε₂.", "From 5.43 eV to 7.26 eV, ε₁ is negative for one polarisation and positive for another, and that is the widest of several such stretches. But to count as hyperbolic it has to be larger in size than ε₂ in both, and no such range is 0.05 eV wide. Within that stretch it comes nearest at 5.81 eV, where ε is 1.1 + 5.8i across c and −1.2 + 6.7i along c."]}, "run_times": {"this_property": ["r²SCAN single point with independent-particle optics (10 atoms, 294 k-points, 147-point k-mesh for the optics, 176 bands, k·p interpolation between the k-points): 1.9 min on 4 vCPUs (AMD EPYC)."]}}